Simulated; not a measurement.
{"material": "amorphous SiO₂/largely crystalline HfO₂ with an oxide layer of 50% Ba and 50% P", "family": "dipole layers between amorphous silica and largely crystalline hafnia", "design": {"dopant": "P", "codopant": "Ba", "share": 50}, "added_cations_1e14_per_cm2": {"Ba": 3.63, "P": 3.63}, "method": "Learned potentials made this structure. NEP89 quenched the two films, and PET-MAD relaxed them, and then, with every mass set to 25 u, melted the middle of the stack at 5000 K, held it at 3200 K for 4.5 ps, cooled it to 1400 K in 9 ps and then to 100 K, and relaxed it. r²SCAN at 500 eV (PAW, Γ point, dipole correction) then relaxed it for up to 12 steps, towards 0.12 eV/Å. Atoms tagged 0 stayed where the potentials put them, and those tagged 2 moved as one body. The undoped stacks' and crystalline oxides' values were calculated beforehand in the DFT code, with the same PAW files. A threshold shift is the vacuum step of a blank, which is the same stack with a layer of HfO₂, less this stack's. In trials with P alone, no chain of bonds joined the silica to the hafnia in 3 of 16 cells. The shift of such a cell is that of two separate faces with the oxide between them, and not of a bonded gate stack.", "check_against_measurements": "This method missed its check: for six elements, differences between mean shifts were 0.32 V off, where 0.25 was allowed and predicting no change gives 0.44. That supports a large change's direction, and not its size. The other quantities are unchecked. No measured shift was compared for Ba. No measured shift was compared for P.", "limits": "There is no silicon channel, gate metal or fixed charge, and the layer was put at the interface by hand. The potentials have no explicit long-range electrostatics. PET-MAD's energies favour large dipoles more than r²SCAN's do, so it probably exaggerates differences between layers. The slab's free faces can set its gap. The melt's height is fixed by an assumed volume for each oxide, which the added thickness mostly repeats.", "note": "This is one small glass. Its step scatters from glass to glass by 0.6 to 1.2 V, depending on the layer, so only the mean of many is a prediction. A state's shares are as the DFT code divides it among the atoms, and another division would give other shares.", "zero_of_the_shifts": "The blank only adds HfO₂ to HfO₂, which should shift nothing, yet its vacuum step lies 0.26 ± 0.05 V from that of the stack with no layer, for an unknown cause. So the zero of these shifts is unsure by about that much, and those from the blank were mostly more negative than the measured ones.", "threshold_shift_of_all_cells_V": {"mean": -0.84, "standard_error": 0.082, "cells": 128, "mean_from_the_stack_with_no_layer": -0.575}, "r2SCAN": {"vacuum_step_hafnia_less_silica_eV": 0.235, "slab_gap_eV": 3.774, "highest_filled_state_shares": {"O": 0.94, "Si": 0.0, "Hf": 0.03, "P": 0.0, "Ba": 0.03}, "lowest_empty_state_shares": {"O": 0.71, "Si": 0.27, "Hf": 0.0, "P": 0.0, "Ba": 0.01}, "threshold_shift_V": -1.663, "largest_force_left_eV_per_angstrom": 0.112, "dopants": {"Ba": {"effective_coordination_number": 5.55, "oxygen_bond_angstrom": 2.695, "share_of_its_oxygens_on_Si": 0.16, "share_of_its_oxygens_on_Hf": 0.63}, "P": {"effective_coordination_number": 3.84, "oxygen_bond_angstrom": 1.536, "share_of_its_oxygens_on_Si": 0.25, "share_of_its_oxygens_on_Hf": 0.38}}, "Si_O_Si_bridges": 44, "oxygens_on_one_Si": 8, "O_O_bonds": 0}, "structure_from_the_learned_potentials": {"cell_angstrom": [10.5, 10.5, 30.0], "elements": "O Si Si Si O O O Si O O O Si Si O Si O Si Si Si O Si O O Si O O O Si Si O O O O O Si O O Si O O Si O O O O Si O O Si O O O O Si O Si O O O Si Si O O Si O O O O O O O O O O O O O O O Hf O O O Hf O O O Hf O O Hf O Hf O O O O Hf O O O Hf O O Hf O O Hf Hf Hf O O O Hf O Hf O O O O O Hf Hf Hf Hf O O O Hf Hf O O Hf O O O Hf Hf Hf O Hf O O O O O P O O O O P Ba O P O Ba O O O O O Ba O P Ba", "tags": "0011110000011011100100011010011000111010011111001101010011111000110111101221211111121212122121112112222112212112212122121212211112221222112122211111111111111111111111", "positions_angstrom": [[3.377, 3.662, 5.861], [4.443, 4.417, 6.845], [7.095, 6.504, 9.038], [6.045, 2.276, 11.82], [7.271, 7.132, 12.264], [1.394, 4.972, 12.118], [4.053, 10.207, 8.31], [3.452, 9.07, 7.307], [10.32, 10.194, 5.675], [0.429, 7.787, 6.958], [9.6, 4.135, 7.173], [4.105, 10.45, 12.193], [4.981, 0.161, 9.461], [0.727, 4.237, 5.218], [6.702, 6.446, 17.356], [4.48, 1.67, 9.568], [0.622, 8.418, 11.196], [1.226, 7.245, 8.307], [0.24, 4.218, 8.291], [5.143, 1.138, 12.588], [5.361, 7.169, 6.79], [0.87, 9.965, 8.13], [9.397, 2.346, 5.184], [8.263, 7.988, 11.298], [1.012, 1.237, 9.798], [4.699, 8.564, 6.403], [9.09, 0.164, 9.559], [9.644, 3.925, 5.586], [10.428, 0.563, 8.805], [0.442, 10.007, 11.566], [7.736, 9.515, 11.38], [4.219, 6.012, 6.722], [7.773, 5.666, 7.817], [6.551, 6.678, 5.798], [1.216, 0.928, 11.375], [5.198, 3.429, 11.018], [0.061, 3.876, 9.895], [0.819, 9.331, 6.63], [6.934, 3.045, 12.928], [2.749, 7.837, 8.145], [1.814, 3.294, 6.064], [8.185, 7.464, 9.762], [2.693, 0.667, 11.952], [7.203, 1.564, 10.939], [5.741, 5.203, 13.02], [3.405, 7.652, 12.547], [6.019, 4.172, 6.453], [0.948, 5.666, 8.403], [7.657, 0.178, 10.257], [6.539, 10.424, 9.114], [9.992, 1.498, 7.552], [9.765, 7.801, 11.885], [1.41, 1.772, 5.654], [4.094, 3.206, 9.804], [2.364, 9.515, 6.179], [7.235, 5.285, 6.308], [4.623, 7.07, 11.649], [2.645, 3.465, 10.44], [0.598, 7.904, 9.672], [1.185, 3.692, 11.11], [5.991, 6.224, 11.779], [4.112, 3.984, 8.37], [5.928, 7.349, 8.318], [10.37, 1.303, 5.97], [6.42, 5.684, 10.296], [0.75, 2.369, 11.993], [1.483, 3.366, 7.662], [10.102, 3.294, 16.271], [4.669, 9.831, 10.813], [7.691, 4.695, 14.586], [2.989, 6.489, 13.596], [8.346, 4.826, 5.191], [1.093, 10.122, 17.471], [3.372, 5.347, 22.998], [10.371, 0.096, 22.995], [8.521, 1.469, 21.183], [6.871, 7.874, 22.808], [3.378, 6.851, 19.171], [9.766, 8.974, 18.719], [3.323, 8.266, 20.635], [6.841, 4.268, 19.234], [1.744, 1.518, 21.137], [2.458, 4.158, 14.312], [10.372, 3.873, 24.384], [2.06, 7.974, 11.741], [8.62, 2.579, 24.755], [1.349, 2.332, 17.88], [1.621, 1.21, 23.278], [5.073, 9.28, 20.903], [5.12, 7.832, 24.764], [3.372, 3.872, 24.381], [6.992, 1.592, 19.126], [5.123, 1.209, 23.278], [8.141, 5.653, 17.335], [1.642, 6.797, 21.155], [3.488, 1.647, 19.158], [3.37, 2.62, 22.795], [8.5, 0.158, 19.482], [5.168, 1.511, 21.095], [1.625, 5.019, 24.815], [3.371, 0.094, 22.992], [8.621, 6.465, 23.295], [1.621, 2.579, 24.749], [5.117, 4.024, 21.031], [1.786, 5.559, 19.425], [8.622, 10.276, 24.812], [10.372, 5.349, 23.002], [6.794, 8.189, 20.689], [10.37, 9.129, 24.391], [1.81, 0.457, 19.22], [3.45, 9.594, 18.999], [5.121, 2.578, 24.75], [10.364, 2.624, 22.797], [8.591, 5.408, 19.423], [5.122, 5.018, 24.814], [10.319, 8.022, 20.627], [10.362, 7.876, 22.809], [8.619, 7.833, 24.77], [1.456, 9.276, 20.498], [6.87, 2.622, 22.796], [3.466, 4.303, 19.136], [8.621, 1.212, 23.281], [6.873, 2.866, 20.728], [5.124, 6.461, 23.292], [6.873, 3.871, 24.383], [8.632, 9.226, 20.959], [5.165, 6.749, 21.127], [10.357, 1.033, 19.576], [5.18, 0.319, 19.223], [3.372, 9.127, 24.387], [6.873, 5.347, 23.0], [1.623, 10.274, 24.809], [10.344, 2.694, 20.708], [5.12, 10.274, 24.81], [1.619, 7.833, 24.762], [8.623, 5.02, 24.816], [5.105, 5.435, 19.532], [3.398, 2.902, 20.709], [6.872, 9.127, 24.39], [1.481, 4.007, 20.673], [1.622, 6.462, 23.292], [6.872, 0.094, 22.995], [3.369, 7.872, 22.807], [8.52, 6.702, 21.063], [6.794, 6.854, 19.042], [6.82, 9.519, 19.127], [6.462, 4.148, 13.955], [6.547, 7.628, 16.317], [9.89, 3.679, 18.748], [1.274, 4.774, 17.532], [9.068, 0.318, 17.369], [10.118, 9.664, 17.322], [7.642, 2.774, 16.758], [0.637, 6.005, 14.255], [1.814, 5.328, 13.662], [5.514, 3.509, 14.919], [3.571, 3.258, 16.594], [5.087, 0.521, 17.257], [3.923, 9.12, 13.181], [8.721, 3.981, 20.902], [5.359, 5.515, 17.426], [10.41, 6.426, 19.296], [4.254, 8.853, 16.5], [10.002, 8.777, 16.135], [0.4, 3.478, 17.516], [8.902, 6.932, 14.92]]}, "structure_after_r2SCAN": {"cell_angstrom": [10.5, 10.5, 30.0], "elements": "O Si Si Si O O O Si O O O Si Si O Si O Si Si Si O Si O O Si O O O Si Si O O O O O Si O O Si O O Si O O O O Si O O Si O O O O Si O Si O O O Si Si O O Si O O O O O O O O O O O O O O O Hf O O O Hf O O O Hf O O Hf O Hf O O O O Hf O O O Hf O O Hf O O Hf Hf Hf O O O Hf O Hf O O O O O Hf Hf Hf Hf O O O Hf Hf O O Hf O O O Hf Hf Hf O Hf O O O O O P O O O O P Ba O P O Ba O O O O O Ba O P Ba", "tags": "0011110000011011100100011010011000111010011111001101010011111000110111101221211111121212122121112112222112212112212122121212211112221222112122211111111111111111111111", "positions_angstrom": [[3.377, 3.662, 5.861], [4.443, 4.417, 6.845], [7.095, 6.505, 9.038], [6.008, 2.319, 11.929], [7.221, 7.166, 12.226], [1.308, 5.006, 12.088], [4.053, 10.207, 8.31], [3.452, 9.07, 7.307], [10.32, 10.194, 5.675], [0.429, 7.787, 6.958], [9.6, 4.135, 7.173], [4.1, 10.47, 12.197], [4.976, 0.211, 9.451], [0.727, 4.237, 5.218], [6.348, 7.145, 17.44], [4.425, 1.698, 9.526], [0.599, 8.437, 11.18], [1.226, 7.245, 8.307], [0.24, 4.218, 8.291], [5.11, 1.153, 12.672], [5.361, 7.169, 6.79], [0.87, 9.965, 8.13], [9.397, 2.346, 5.184], [8.242, 8.009, 11.298], [1.039, 1.24, 9.767], [4.699, 8.564, 6.403], [9.079, 0.274, 9.594], [9.644, 3.925, 5.586], [10.428, 0.563, 8.805], [0.424, 10.03, 11.536], [7.727, 9.54, 11.362], [4.219, 6.012, 6.722], [7.773, 5.666, 7.817], [6.551, 6.678, 5.798], [1.213, 0.941, 11.351], [5.156, 3.406, 11.046], [0.031, 3.87, 9.88], [0.819, 9.331, 6.63], [6.796, 3.144, 13.071], [2.749, 7.837, 8.145], [1.814, 3.294, 6.064], [8.168, 7.481, 9.754], [2.691, 0.689, 11.928], [7.185, 1.602, 11.064], [5.585, 5.278, 12.92], [3.4, 7.687, 12.488], [6.019, 4.172, 6.453], [0.948, 5.666, 8.403], [7.645, 0.252, 10.302], [6.547, 10.54, 9.125], [9.992, 1.498, 7.552], [9.746, 7.83, 11.855], [1.41, 1.772, 5.654], [4.069, 3.224, 9.818], [2.364, 9.515, 6.179], [7.235, 5.285, 6.308], [4.602, 7.172, 11.527], [2.616, 3.515, 10.431], [0.581, 7.909, 9.654], [1.15, 3.712, 11.106], [5.944, 6.291, 11.718], [4.112, 3.984, 8.37], [5.928, 7.349, 8.318], [10.37, 1.303, 5.97], [6.395, 5.679, 10.267], [0.734, 2.373, 11.967], [1.483, 3.366, 7.662], [9.689, 4.244, 16.328], [4.694, 9.895, 10.813], [7.523, 5.022, 14.529], [3.017, 6.453, 13.456], [8.346, 4.826, 5.191], [0.628, 10.85, 17.558], [2.956, 6.149, 23.094], [9.955, 0.898, 23.091], [8.133, 2.249, 21.275], [6.455, 8.677, 22.903], [2.98, 7.619, 19.269], [9.334, 9.706, 18.842], [2.923, 9.04, 20.723], [6.425, 5.036, 19.366], [1.306, 2.294, 21.211], [2.173, 4.3, 14.39], [9.956, 4.675, 24.479], [2.056, 8.031, 11.694], [8.204, 3.382, 24.851], [0.944, 3.144, 17.852], [1.206, 2.012, 23.373], [4.662, 10.071, 21.005], [4.705, 8.634, 24.859], [2.956, 4.674, 24.476], [6.592, 2.348, 19.263], [4.707, 2.011, 23.373], [7.738, 6.272, 17.463], [1.237, 7.588, 21.239], [3.041, 2.408, 19.255], [2.954, 3.423, 22.89], [8.091, 0.912, 19.591], [4.745, 2.301, 21.182], [1.21, 5.822, 24.91], [2.956, 0.896, 23.088], [8.206, 7.267, 23.39], [1.205, 3.381, 24.844], [4.682, 4.809, 21.13], [1.386, 6.341, 19.523], [8.206, 11.078, 24.907], [9.956, 6.151, 23.098], [6.385, 8.956, 20.78], [9.955, 9.931, 24.486], [1.38, 1.193, 19.29], [3.063, 10.357, 19.072], [4.706, 3.38, 24.845], [9.948, 3.427, 22.892], [8.191, 6.16, 19.554], [4.706, 5.821, 24.909], [9.904, 8.786, 20.732], [9.947, 8.678, 22.904], [8.203, 8.635, 24.865], [1.044, 10.052, 20.568], [6.454, 3.425, 22.891], [3.051, 5.071, 19.224], [8.205, 2.015, 23.376], [6.458, 3.648, 20.84], [4.708, 7.263, 23.387], [6.457, 4.674, 24.478], [8.218, 10.012, 21.065], [4.764, 7.541, 21.205], [9.936, 1.831, 19.605], [4.762, 1.108, 19.371], [2.956, 9.93, 24.482], [6.458, 6.15, 23.095], [1.207, 11.077, 24.904], [9.937, 3.458, 20.797], [4.705, 11.077, 24.905], [1.203, 8.635, 24.857], [8.208, 5.823, 24.911], [4.693, 6.206, 19.626], [2.964, 3.685, 20.803], [6.456, 9.929, 24.485], [1.069, 4.79, 20.764], [1.206, 7.264, 23.387], [6.457, 0.897, 23.091], [2.954, 8.675, 22.902], [8.103, 7.49, 21.161], [6.42, 7.61, 19.107], [6.39, 10.28, 19.212], [6.317, 4.362, 13.975], [6.309, 8.29, 16.362], [9.525, 4.458, 18.829], [0.871, 5.629, 17.601], [8.616, 0.984, 17.428], [9.67, 10.335, 17.415], [7.298, 3.382, 16.925], [0.62, 6.358, 14.063], [1.716, 5.468, 13.603], [5.35, 3.847, 14.991], [3.337, 3.817, 16.771], [4.731, 1.401, 17.387], [3.903, 9.139, 13.157], [8.325, 4.756, 21.004], [4.974, 6.266, 17.51], [9.996, 7.19, 19.4], [4.182, 9.629, 16.626], [9.563, 9.374, 16.285], [0.019, 4.321, 17.57], [9.042, 7.031, 15.343]]}, "run_times": ["melt and quench of 2 cells with the learned potential PET-MAD, 64 runs (166 atoms): 2,567 to 7,205 s each on 4 vCPUs (AMD EPYC, Intel Xeon).", "r²SCAN relaxation, 128 runs (166 atoms): 124 to 1,775 s each on 16 vCPUs (AMD EPYC, Intel Xeon).", "HSE06 single point, 4 runs (166 atoms): 391 to 830 s each on 16 vCPUs (AMD EPYC)."]}